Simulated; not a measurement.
{"material": "amorphous B₀.₅Si₀.₅O₀.₃₉N₀.₉₁ on InGaAs₂", "family": "amorphous insulators on silicon, germanium and other cubic channels", "design": {"channel": "InGaAs2", "host": "Si", "guest": "B", "share": 0.5, "nitrogen": 0.7}, "what": "one periodic stack of amorphous B₀.₅Si₀.₅O₀.₃₉N₀.₉₁ and InGaAs₂(001), with two interfaces", "formula": "Ga24In24As40B42N82O36Si42", "method": "A stack is periodic, with two abrupt interfaces on InGaAs₂(001), and has no native oxide, interlayer, hydrogen or fixed charge. Both of the channel's faces end in Ga and In. The insulator has just enough extra anions to take the electrons of the faces' cut bonds. The channel is an unstrained, ordered cell of eight atoms, and not a random alloy. The insulator was melted and quenched between the faces by the learned potential PET-MAD, with every mass set to 25 u, under restraints that keep the channel whole, its back bonds free of anions, the anions apart and the film unpolarised. Then r²SCAN relaxed it for up to about eight steps at one k-point, with the channel's inner planes held, and lined up the two sides by the potentials at their atoms. The insulator's edges are medians over 4 cells of the glass alone, which PET-MAD quenched and r²SCAN relaxed. They are from PBE0 with 1/ε∞ of exact exchange, in one snapshot of PET-MAD's zero-point and 300 K vibrations. The channel's edges are HSE06's at r²SCAN's lattice, with the valence edge raised as spin–orbit coupling raises r²SCAN's. The code is our DFT code, but for the channel's lattice and spin–orbit shift and the glass's ε∞, which are VASP's.", "check_against_measurements": {"summary": "This method failed its check, against internal photoemission from one group on 12 channels and photoemission from seven groups on silicon. Between channels, a change in the insulator's conduction edge over the channel's valence edge was 0.68 eV off (root mean square), where 0.5 was allowed and predicting no change gives 0.70. A change of insulator was 0.69 eV off for electrons, against 0.64, and 0.87 for holes, against 0.92. Without silica, both were about twice as far off as predicting no change. Against internal photoemission, the conduction edges of insulators other than silica lay 0.5 eV too low on silicon, on average, and 0.5 eV too high on germanium. Barriers for holes were 0.7 eV too high on average, and Al₂O₃'s and HfO₂'s on silicon 0.9 to 2.3 eV too high. Nine of the alloy channels weren't compared, SiGe among them. The channel's gap, which the barrier for electrons subtracts, is unchecked, as are the density, the permittivity and the bonds.", "properties": {}}, "caveats": ["The potential feels no long-range field, and it sets where the ions near the interface end up, and so the interface's dipole. Melting eight pairs again in r²SCAN moved their mean barriers by up to 0.7 eV, and the standard errors leave that out.", "A stack has a gap if r²SCAN gives it over 0.3 eV at its one k-point. The others are averaged in, and the mean is unsound if they are the majority.", "By our own rule, a cell is partly crystallised if its cations' strongest Bragg peak is over half a perfect crystal's. Glassy ones have 0.15 to 0.4 of it, and some lie between.", "The hybrid's gaps of these glasses can miss those of real films by about 2 eV either way. Silica's is 9.9 eV against a measured 8.9 (Afanas'ev and Stesmans, 2000)."], "this_stack": {"electron_barrier_ev": 3.6, "hole_barrier_ev": 2.102, "r2scan_gap_at_one_k_point_ev": 0.613}, "mean_of_all_stacks": {"electron_barrier_ev": null, "hole_barrier_ev": null, "percent_with_a_gap": 20.0}, "partly_crystallised": false, "strongest_bragg_peak_of_the_cations": 0.135, "mean_atom_of_the_channel_faces": {"bonds_to_insulator_anions": 1.938, "bonds_to_insulator_cations": 0.25, "bonds_along_the_face": 0.0, "share_with_under_four_bonds": 0.188}, "largest_force_left_ev_angstrom": 0.098, "quench_ps": 13.8, "structure_from_learned_potential": {"lattice_angstrom": [[11.782, 0.0, 0.0], [0.0, 11.782, 0.0], [0.0, 0.0, 34.215]], "sites_fractional": [["Ga", 0.0144, 0.9943, 0.4304], ["In", 0.2587, 0.2978, 0.4318], ["Ga", 0.9897, 0.512, 0.4203], ["In", 0.2207, 0.7107, 0.4329], ["Ga", 0.4956, 0.0143, 0.407], ["In", 0.7839, 0.2769, 0.4282], ["Ga", 0.5144, 0.4452, 0.4391], ["In", 0.7584, 0.8008, 0.445], ["As", 0.1145, 0.3848, 0.383], ["As", 0.3662, 0.1489, 0.3826], ["As", 0.1256, 0.87, 0.3887], ["As", 0.4004, 0.6227, 0.3962], ["As", 0.6237, 0.3676, 0.3856], ["As", 0.8934, 0.1224, 0.3884], ["As", 0.6236, 0.8736, 0.3834], ["As", 0.8667, 0.6542, 0.3893], ["Ga", 0.0039, 0.2505, 0.3437], ["In", 0.2488, 0.0008, 0.3429], ["Ga", 0.9974, 0.7542, 0.3447], ["In", 0.2625, 0.5117, 0.3458], ["Ga", 0.5003, 0.2521, 0.3417], ["In", 0.7557, 0.0059, 0.3429], ["Ga", 0.4968, 0.7454, 0.3455], ["In", 0.7522, 0.51, 0.3452], ["As", 0.1151, 0.125, 0.3013], ["As", 0.385, 0.375, 0.3013], ["As", 0.1151, 0.625, 0.3013], ["As", 0.385, 0.875, 0.3013], ["As", 0.6151, 0.125, 0.3013], ["As", 0.885, 0.375, 0.3013], ["As", 0.6151, 0.625, 0.3013], ["As", 0.885, 0.875, 0.3013], ["Ga", 0.0, 0.0, 0.2583], ["In", 0.25, 0.25, 0.2583], ["Ga", 0.0, 0.5, 0.2583], ["In", 0.25, 0.75, 0.2583], ["Ga", 0.5, 0.0, 0.2583], ["In", 0.75, 0.25, 0.2583], ["Ga", 0.5, 0.5, 0.2583], ["In", 0.75, 0.75, 0.2583], ["As", 0.1151, 0.375, 0.2152], ["As", 0.385, 0.125, 0.2152], ["As", 0.1151, 0.875, 0.2152], ["As", 0.385, 0.625, 0.2152], ["As", 0.6151, 0.375, 0.2152], ["As", 0.885, 0.125, 0.2152], ["As", 0.6151, 0.875, 0.2152], ["As", 0.885, 0.625, 0.2152], ["Ga", 0.0, 0.25, 0.1722], ["In", 0.25, 0.0, 0.1722], ["Ga", 0.0, 0.75, 0.1722], ["In", 0.25, 0.5, 0.1722], ["Ga", 0.5, 0.25, 0.1722], ["In", 0.75, 0.0, 0.1722], ["Ga", 0.5, 0.75, 0.1722], ["In", 0.75, 0.5, 0.1722], ["As", 0.1151, 0.125, 0.1291], ["As", 0.385, 0.375, 0.1291], ["As", 0.1151, 0.625, 0.1291], ["As", 0.385, 0.875, 0.1291], ["As", 0.6151, 0.125, 0.1291], ["As", 0.885, 0.375, 0.1291], ["As", 0.6151, 0.625, 0.1291], ["As", 0.885, 0.875, 0.1291], ["Ga", 0.0119, 0.9845, 0.0824], ["In", 0.2623, 0.2374, 0.0914], ["Ga", 0.0066, 0.4923, 0.0894], ["In", 0.2583, 0.7462, 0.0815], ["Ga", 0.5114, 0.99, 0.0891], ["In", 0.7562, 0.2442, 0.0805], ["Ga", 0.4993, 0.5031, 0.0857], ["In", 0.7591, 0.7424, 0.0863], ["As", 0.1489, 0.385, 0.0542], ["As", 0.3803, 0.0995, 0.0513], ["As", 0.1323, 0.8643, 0.0315], ["As", 0.4015, 0.6232, 0.037], ["As", 0.6092, 0.3809, 0.0421], ["As", 0.9116, 0.1215, 0.0395], ["As", 0.6354, 0.8804, 0.0454], ["As", 0.8923, 0.608, 0.0432], ["Ga", 0.0572, 0.2548, 0.0103], ["In", 0.2343, 0.088, 0.9913], ["Ga", 0.0541, 0.6795, 0.0047], ["In", 0.2645, 0.4843, 0.9952], ["Ga", 0.5013, 0.2165, 0.0126], ["In", 0.7712, 0.9958, 0.997], ["Ga", 0.5377, 0.7544, 0.0004], ["In", 0.722, 0.5337, 0.0007], ["Si", 0.0201, 0.3832, 0.6538], ["O", 0.9796, 0.0674, 0.7583], ["B", 0.3905, 0.8987, 0.9449], ["N", 0.8157, 0.3326, 0.5065], ["O", 0.3957, 0.0158, 0.9572], ["Si", 0.9001, 0.2322, 0.528], ["Si", 0.4446, 0.8732, 0.7396], ["O", 0.2338, 0.1186, 0.6225], ["N", 0.9228, 0.2711, 0.8013], ["N", 0.6319, 0.9887, 0.5168], ["Si", 0.7643, 0.6209, 0.7279], ["Si", 0.2944, 0.67, 0.7716], ["N", 0.6527, 0.1918, 0.4779], ["B", 0.6902, 0.2202, 0.6592], ["N", 0.2215, 0.0857, 0.8718], ["N", 0.5627, 0.1195, 0.9255], ["N", 0.3694, 0.8891, 0.8383], ["O", 0.8535, 0.5731, 0.5682], ["N", 0.3121, 0.8812, 0.9132], ["N", 0.4269, 0.964, 0.626], ["Si", 0.394, 0.343, 0.8535], ["B", 0.2508, 0.3067, 0.7858], ["B", 0.0706, 0.5788, 0.7736], ["N", 0.3837, 0.3963, 0.5468], ["N", 0.6192, 0.1448, 0.7716], ["N", 0.8619, 0.519, 0.7102], ["Si", 0.1368, 0.7664, 0.5459], ["Si", 0.4993, 0.9798, 0.5841], ["N", 0.9886, 0.4962, 0.7682], ["N", 0.1731, 0.7415, 0.8846], ["N", 0.1556, 0.6457, 0.777], ["N", 0.2789, 0.3666, 0.8216], ["N", 0.0141, 0.0824, 0.6037], ["Si", 0.3667, 0.0974, 0.6259], ["N", 0.3776, 0.3962, 0.4605], ["N", 0.8147, 0.6693, 0.908], ["N", 0.8399, 0.9292, 0.6025], ["B", 0.4325, 0.1615, 0.5411], ["B", 0.893, 0.4126, 0.4865], ["N", 0.0085, 0.6139, 0.8737], ["O", 0.2603, 0.3869, 0.7094], ["B", 0.1111, 0.0376, 0.8582], ["B", 0.9661, 0.4747, 0.726], ["N", 0.4539, 0.2037, 0.5052], ["Si", 0.3569, 0.5984, 0.857], ["B", 0.4277, 0.0897, 0.696], ["Si", 0.7304, 0.0127, 0.6205], ["Si", 0.886, 0.1368, 0.9114], ["B", 0.1922, 0.4433, 0.8394], ["Si", 0.2906, 0.6407, 0.6398], ["N", 0.6036, 0.8242, 0.4794], ["Si", 0.0274, 0.3705, 0.7928], ["B", 0.5494, 0.0847, 0.8862], ["O", 0.371, 0.6877, 0.8933], ["N", 0.6371, 0.1378, 0.0008], ["B", 0.0855, 0.8293, 0.8814], ["Si", 0.6458, 0.8302, 0.6866], ["B", 0.9166, 0.9077, 0.9179], ["Si", 0.99, 0.4693, 0.8732], ["N", 0.4054, 0.2174, 0.9629], ["Si", 0.6717, 0.3155, 0.5096], ["O", 0.0399, 0.0936, 0.8326], ["N", 0.6745, 0.216, 0.5493], ["O", 0.3531, 0.415, 0.9491], ["B", 0.4122, 0.7947, 0.8157], ["N", 0.7056, 0.6772, 0.6127], ["N", 0.2087, 0.0142, 0.7531], ["N", 0.7405, 0.1621, 0.6302], ["B", 0.5906, 0.3498, 0.8111], ["O", 0.6295, 0.0243, 0.5885], ["N", 0.8857, 0.4189, 0.4463], ["Si", 0.2246, 0.8886, 0.726], ["B", 0.9806, 0.1981, 0.6022], ["N", 0.5025, 0.8364, 0.6954], ["N", 0.219, 0.5473, 0.8598], ["O", 0.3198, 0.2284, 0.7672], ["N", 0.0497, 0.2638, 0.6283], ["Si", 0.9528, 0.5914, 0.5361], ["Si", 0.6656, 0.1733, 0.955], ["O", 0.0598, 0.878, 0.629], ["N", 0.0511, 0.4094, 0.7037], ["N", 0.109, 0.5646, 0.9739], ["N", 0.4222, 0.1088, 0.5756], ["N", 0.1131, 0.7747, 0.4932], ["B", 0.2317, 0.2026, 0.8891], ["N", 0.424, 0.1593, 0.6662], ["N", 0.2677, 0.5472, 0.601], ["N", 0.8093, 0.7202, 0.7603], ["N", 0.9748, 0.8084, 0.8989], ["Si", 0.1296, 0.5217, 0.5872], ["O", 0.7822, 0.1097, 0.9431], ["N", 0.4974, 0.8537, 0.5595], ["N", 0.5191, 0.0335, 0.4597], ["N", 0.6684, 0.6899, 0.9736], ["O", 0.1288, 0.4083, 0.5591], ["B", 0.7153, 0.1039, 0.7836], ["Si", 0.3582, 0.4833, 0.7112], ["N", 0.0292, 0.0813, 0.4768], ["N", 0.7047, 0.4066, 0.5864], ["N", 0.4893, 0.8609, 0.7872], ["B", 0.0552, 0.3033, 0.9277], ["O", 0.6351, 0.5798, 0.8815], ["O", 0.1715, 0.7, 0.6552], ["O", 0.1331, 0.2421, 0.9027], ["N", 0.0749, 0.4145, 0.8369], ["B", 0.7157, 0.6395, 0.6526], ["N", 0.811, 0.1897, 0.8701], ["O", 0.5926, 0.3903, 0.8989], ["Si", 0.8256, 0.3058, 0.8387], ["N", 0.7535, 0.5263, 0.649], ["Si", 0.5358, 0.1433, 0.8127], ["B", 0.0442, 0.678, 0.4783], ["B", 0.1331, 0.6318, 0.8724], ["O", 0.6592, 0.5439, 0.7448], ["N", 0.7037, 0.6961, 0.6886], ["N", 0.1003, 0.3417, 0.9683], ["O", 0.4361, 0.633, 0.5573], ["O", 0.4474, 0.8188, 0.9635], ["Si", 0.3681, 0.5177, 0.5666], ["O", 0.7041, 0.3417, 0.8189], ["B", 0.5372, 0.1443, 0.4784], ["N", 0.0291, 0.428, 0.9174], ["N", 0.3913, 0.7381, 0.6261], ["O", 0.8874, 0.2453, 0.5783], ["Si", 0.0777, 0.0295, 0.7259], ["N", 0.0198, 0.8679, 0.5523], ["Si", 0.4003, 0.8535, 0.6564], ["N", 0.9511, 0.0145, 0.9059], ["B", 0.5732, 0.4732, 0.7499], ["N", 0.2726, 0.8891, 0.6772], ["N", 0.6775, 0.8915, 0.6432], ["N", 0.5768, 0.4112, 0.4941], ["N", 0.3171, 0.7958, 0.7464], ["N", 0.0849, 0.878, 0.7115], ["Si", 0.7536, 0.5346, 0.5984], ["B", 0.0559, 0.3804, 0.5296], ["N", 0.6403, 0.2835, 0.6849], ["N", 0.339, 0.2735, 0.894], ["Si", 0.3283, 0.0913, 0.7638], ["B", 0.7309, 0.5783, 0.9046], ["B", 0.9246, 0.0357, 0.4904], ["B", 0.5569, 0.4898, 0.8809], ["B", 0.453, 0.115, 0.9466], ["N", 0.4142, 0.0687, 0.804], ["O", 0.7415, 0.4888, 0.9314], ["O", 0.3525, 0.5607, 0.7496], ["N", 0.4478, 0.4839, 0.863], ["N", 0.0754, 0.6329, 0.5607], ["B", 0.9329, 0.6954, 0.8929], ["N", 0.8521, 0.0986, 0.5167], ["Si", 0.7401, 0.274, 0.5885], ["B", 0.5613, 0.3516, 0.6972], ["B", 0.2866, 0.7679, 0.8974], ["O", 0.1157, 0.9201, 0.8595], ["B", 0.743, 0.1097, 0.8468], ["Si", 0.7068, 0.1068, 0.5178], ["O", 0.5496, 0.4266, 0.7847], ["Si", 0.7408, 0.8122, 0.6021], ["N", 0.8294, 0.8769, 0.9498], ["O", 0.8823, 0.3777, 0.6572], ["N", 0.8022, 0.0764, 0.8089], ["B", 0.072, 0.4597, 0.9551], ["Si", 0.9453, 0.1234, 0.7998], ["N", 0.9787, 0.4621, 0.5137], ["O", 0.7228, 0.8034, 0.5541], ["N", 0.9025, 0.9186, 0.4738], ["Si", 0.6157, 0.8473, 0.5293], ["N", 0.5055, 0.2777, 0.8294], ["Si", 0.9842, 0.9412, 0.5947], ["Si", 0.7668, 0.7522, 0.946], ["Si", 0.3898, 0.7595, 0.5744], ["N", 0.4206, 0.0246, 0.7291], ["O", 0.0585, 0.4917, 0.6271], ["Si", 0.9761, 0.8311, 0.5058], ["B", 0.1525, 0.3716, 0.7254], ["O", 0.713, 0.892, 0.7258], ["B", 0.5837, 0.9493, 0.4797], ["O", 0.8633, 0.4217, 0.8612], ["N", 0.0371, 0.2588, 0.5182], ["Si", 0.1078, 0.133, 0.6421], ["O", 0.1962, 0.2043, 0.4762], ["Si", 0.4396, 0.3615, 0.5038], ["B", 0.8304, 0.4714, 0.6728], ["B", 0.4325, 0.9503, 0.8097], ["N", 0.1439, 0.3308, 0.7653], ["N", 0.3741, 0.6795, 0.8146], ["N", 0.6223, 0.0859, 0.8516], ["N", 0.4986, 0.4299, 0.7155], ["N", 0.2626, 0.796, 0.5609], ["O", 0.9515, 0.2391, 0.9319], ["N", 0.9283, 0.6894, 0.4993], ["B", 0.7669, 0.8131, 0.7458], ["Si", 0.1383, 0.8359, 0.6647], ["O", 0.4391, 0.0518, 0.8809], ["B", 0.6762, 0.3919, 0.9259], ["N", 0.0874, 0.112, 0.6881], ["B", 0.0927, 0.1824, 0.4895], ["B", 0.3666, 0.3081, 0.9362], ["O", 0.6952, 0.3087, 0.951], ["O", 0.3481, 0.5629, 0.6737], ["Si", 0.3239, 0.979, 0.8751], ["N", 0.0851, 0.606, 0.4497]]}, "structure_after_r2scan": {"lattice_angstrom": [[11.782, 0.0, 0.0], [0.0, 11.782, 0.0], [0.0, 0.0, 34.215]], "sites_fractional": [["Ga", 0.0072, 0.9835, 0.4309], ["In", 0.2465, 0.2908, 0.4325], ["Ga", 0.9814, 0.506, 0.4206], ["In", 0.2146, 0.7041, 0.4351], ["Ga", 0.4884, 0.0086, 0.4072], ["In", 0.7768, 0.2672, 0.4297], ["Ga", 0.5062, 0.4342, 0.4405], ["In", 0.7457, 0.791, 0.4464], ["As", 0.1083, 0.381, 0.3827], ["As", 0.3634, 0.1478, 0.3829], ["As", 0.1216, 0.8631, 0.3892], ["As", 0.3963, 0.6192, 0.397], ["As", 0.6189, 0.3628, 0.3864], ["As", 0.8911, 0.1179, 0.3887], ["As", 0.6187, 0.8688, 0.3841], ["As", 0.8612, 0.6521, 0.3895], ["Ga", 0.0002, 0.2468, 0.3437], ["In", 0.2454, 0.997, 0.3439], ["Ga", 0.9937, 0.7504, 0.3451], ["In", 0.259, 0.508, 0.3467], ["Ga", 0.4982, 0.2497, 0.3419], ["In", 0.752, 0.0022, 0.3438], ["Ga", 0.4924, 0.7414, 0.3457], ["In", 0.7487, 0.5062, 0.3462], ["As", 0.1151, 0.125, 0.3013], ["As", 0.385, 0.375, 0.3013], ["As", 0.1151, 0.625, 0.3013], ["As", 0.385, 0.875, 0.3013], ["As", 0.6151, 0.125, 0.3013], ["As", 0.885, 0.375, 0.3013], ["As", 0.6151, 0.625, 0.3013], ["As", 0.885, 0.875, 0.3013], ["Ga", 0.0, 0.0, 0.2583], ["In", 0.25, 0.25, 0.2583], ["Ga", 0.0, 0.5, 0.2583], ["In", 0.25, 0.75, 0.2583], ["Ga", 0.5, 0.0, 0.2583], ["In", 0.75, 0.25, 0.2583], ["Ga", 0.5, 0.5, 0.2583], ["In", 0.75, 0.75, 0.2583], ["As", 0.1151, 0.375, 0.2152], ["As", 0.385, 0.125, 0.2152], ["As", 0.1151, 0.875, 0.2152], ["As", 0.385, 0.625, 0.2152], ["As", 0.6151, 0.375, 0.2152], ["As", 0.885, 0.125, 0.2152], ["As", 0.6151, 0.875, 0.2152], ["As", 0.885, 0.625, 0.2152], ["Ga", 0.0, 0.25, 0.1722], ["In", 0.25, 0.0, 0.1722], ["Ga", 0.0, 0.75, 0.1722], ["In", 0.25, 0.5, 0.1722], ["Ga", 0.5, 0.25, 0.1722], ["In", 0.75, 0.0, 0.1722], ["Ga", 0.5, 0.75, 0.1722], ["In", 0.75, 0.5, 0.1722], ["As", 0.1151, 0.125, 0.1291], ["As", 0.385, 0.375, 0.1291], ["As", 0.1151, 0.625, 0.1291], ["As", 0.385, 0.875, 0.1291], ["As", 0.6151, 0.125, 0.1291], ["As", 0.885, 0.375, 0.1291], ["As", 0.6151, 0.625, 0.1291], ["As", 0.885, 0.875, 0.1291], ["Ga", 0.008, 0.991, 0.0841], ["In", 0.2533, 0.2468, 0.0917], ["Ga", 0.0021, 0.4982, 0.089], ["In", 0.2573, 0.7485, 0.081], ["Ga", 0.5114, 0.9882, 0.0888], ["In", 0.7496, 0.2479, 0.0813], ["Ga", 0.5014, 0.4974, 0.0848], ["In", 0.7557, 0.7447, 0.0858], ["As", 0.1437, 0.3925, 0.053], ["As", 0.3767, 0.1071, 0.0537], ["As", 0.1248, 0.8677, 0.0296], ["As", 0.3965, 0.6174, 0.0381], ["As", 0.602, 0.3711, 0.0381], ["As", 0.8978, 0.1158, 0.041], ["As", 0.6262, 0.875, 0.0435], ["As", 0.8864, 0.6104, 0.0418], ["Ga", 0.0173, 0.2707, 0.0189], ["In", 0.2652, 0.0443, 0.9917], ["Ga", 0.0457, 0.6775, 0.0013], ["In", 0.259, 0.4902, 0.9934], ["Ga", 0.4921, 0.1948, 0.0052], ["In", 0.7632, 0.9871, 0.9954], ["Ga", 0.5295, 0.743, 0.9995], ["In", 0.7177, 0.5274, 0.9989], ["Si", 0.0013, 0.3697, 0.6536], ["O", 0.9537, 0.0477, 0.7587], ["B", 0.3789, 0.8665, 0.945], ["N", 0.8034, 0.3174, 0.5035], ["O", 0.4127, 0.9754, 0.9586], ["Si", 0.8865, 0.219, 0.5271], ["Si", 0.4231, 0.8639, 0.7414], ["O", 0.2159, 0.1041, 0.6259], ["N", 0.9011, 0.2524, 0.8013], ["N", 0.6151, 0.9767, 0.5174], ["Si", 0.7443, 0.6053, 0.7278], ["Si", 0.2721, 0.6587, 0.7721], ["N", 0.6362, 0.1782, 0.4782], ["B", 0.6761, 0.2115, 0.6601], ["N", 0.183, 0.079, 0.8799], ["N", 0.5565, 0.1031, 0.9217], ["N", 0.3481, 0.8832, 0.8426], ["O", 0.8366, 0.5674, 0.5679], ["N", 0.2897, 0.861, 0.9163], ["N", 0.4076, 0.951, 0.6268], ["Si", 0.3707, 0.3302, 0.8532], ["B", 0.2303, 0.2928, 0.7846], ["B", 0.0488, 0.563, 0.7736], ["N", 0.3698, 0.3849, 0.5473], ["N", 0.5904, 0.1337, 0.77], ["N", 0.8423, 0.5051, 0.7096], ["Si", 0.1213, 0.7551, 0.547], ["Si", 0.4809, 0.9686, 0.5852], ["N", 0.9671, 0.4795, 0.7681], ["N", 0.1546, 0.7215, 0.8847], ["N", 0.1328, 0.6319, 0.7765], ["N", 0.259, 0.3525, 0.8202], ["N", 0.9984, 0.0698, 0.603], ["Si", 0.3494, 0.0849, 0.6276], ["N", 0.3677, 0.3861, 0.4607], ["N", 0.7958, 0.6607, 0.9055], ["N", 0.8215, 0.9192, 0.6023], ["B", 0.4127, 0.153, 0.5428], ["B", 0.8804, 0.4025, 0.4858], ["N", 0.987, 0.5979, 0.8716], ["O", 0.2387, 0.3773, 0.7096], ["B", 0.0595, 0.0217, 0.8704], ["B", 0.9451, 0.4595, 0.7258], ["N", 0.4386, 0.1919, 0.5066], ["Si", 0.3348, 0.5853, 0.8567], ["B", 0.4099, 0.0791, 0.6979], ["Si", 0.7125, 0.0017, 0.6215], ["Si", 0.8715, 0.1254, 0.9051], ["B", 0.1724, 0.4267, 0.8384], ["Si", 0.2728, 0.628, 0.6404], ["N", 0.588, 0.8117, 0.4801], ["Si", 0.0059, 0.3523, 0.7924], ["B", 0.5273, 0.0702, 0.8839], ["O", 0.3511, 0.6695, 0.8946], ["N", 0.6315, 0.1253, 0.9962], ["B", 0.0727, 0.8104, 0.8811], ["Si", 0.6259, 0.817, 0.6877], ["B", 0.9101, 0.8972, 0.9137], ["Si", 0.9736, 0.4516, 0.8731], ["N", 0.3789, 0.1757, 0.9576], ["Si", 0.6593, 0.302, 0.5099], ["O", 0.0065, 0.0667, 0.8345], ["N", 0.6639, 0.2034, 0.5493], ["O", 0.338, 0.382, 0.9553], ["B", 0.3845, 0.7886, 0.8183], ["N", 0.6877, 0.6659, 0.613], ["N", 0.1835, 0.0019, 0.752], ["N", 0.725, 0.1535, 0.6304], ["B", 0.5696, 0.3381, 0.8115], ["O", 0.6107, 0.0134, 0.5899], ["N", 0.8763, 0.412, 0.4456], ["Si", 0.2033, 0.8755, 0.726], ["B", 0.9659, 0.1858, 0.6017], ["N", 0.4827, 0.8262, 0.6969], ["N", 0.1986, 0.5308, 0.8586], ["O", 0.299, 0.2164, 0.7649], ["N", 0.0335, 0.2504, 0.6284], ["Si", 0.9375, 0.5804, 0.5362], ["Si", 0.6601, 0.1583, 0.95], ["O", 0.0397, 0.8636, 0.6289], ["N", 0.0302, 0.3948, 0.7035], ["N", 0.0985, 0.5569, 0.9731], ["N", 0.4041, 0.0993, 0.5773], ["N", 0.1004, 0.7645, 0.4936], ["B", 0.2061, 0.1904, 0.897], ["N", 0.4099, 0.1465, 0.6675], ["N", 0.251, 0.5345, 0.6014], ["N", 0.7883, 0.7035, 0.7604], ["N", 0.9577, 0.7959, 0.8945], ["Si", 0.113, 0.5091, 0.5875], ["O", 0.7819, 0.0962, 0.9408], ["N", 0.4812, 0.8423, 0.5605], ["N", 0.5017, 0.0212, 0.4604], ["N", 0.664, 0.6875, 0.9734], ["O", 0.1143, 0.3967, 0.559], ["B", 0.6869, 0.0904, 0.7805], ["Si", 0.3382, 0.4717, 0.7122], ["N", 0.0171, 0.0678, 0.4777], ["N", 0.6939, 0.3956, 0.5839], ["N", 0.4621, 0.855, 0.7899], ["B", 0.0314, 0.2953, 0.9307], ["O", 0.6131, 0.5704, 0.881], ["O", 0.1521, 0.6861, 0.6545], ["O", 0.133, 0.2269, 0.9253], ["N", 0.0556, 0.3954, 0.8364], ["B", 0.6953, 0.6261, 0.6528], ["N", 0.7802, 0.1667, 0.8672], ["O", 0.5723, 0.3811, 0.8994], ["Si", 0.8035, 0.2888, 0.8382], ["N", 0.7331, 0.513, 0.6486], ["Si", 0.507, 0.1329, 0.8107], ["B", 0.0345, 0.6665, 0.4785], ["B", 0.1128, 0.6135, 0.8715], ["O", 0.6393, 0.5279, 0.7441], ["N", 0.6831, 0.6825, 0.6888], ["N", 0.0251, 0.3395, 0.9728], ["O", 0.4211, 0.6209, 0.5585], ["O", 0.422, 0.7757, 0.963], ["Si", 0.3524, 0.506, 0.5675], ["O", 0.6835, 0.329, 0.8187], ["B", 0.5205, 0.1315, 0.4797], ["N", 0.0336, 0.42, 0.9157], ["N", 0.3739, 0.7255, 0.6269], ["O", 0.8735, 0.2339, 0.5775], ["Si", 0.0517, 0.0125, 0.7261], ["N", 0.0035, 0.8559, 0.5525], ["Si", 0.381, 0.8409, 0.6575], ["N", 0.9553, 0.0068, 0.9015], ["B", 0.5523, 0.459, 0.7501], ["N", 0.2514, 0.8743, 0.6772], ["N", 0.662, 0.8793, 0.6447], ["N", 0.5648, 0.3991, 0.4948], ["N", 0.2959, 0.7846, 0.7471], ["N", 0.064, 0.8625, 0.7112], ["Si", 0.7379, 0.524, 0.5981], ["B", 0.0411, 0.3687, 0.5297], ["N", 0.6258, 0.2769, 0.6852], ["N", 0.3114, 0.2646, 0.8938], ["Si", 0.3018, 0.0788, 0.764], ["B", 0.7097, 0.5703, 0.9035], ["B", 0.9112, 0.0232, 0.4906], ["B", 0.5355, 0.4791, 0.8808], ["B", 0.4359, 0.0793, 0.9352], ["N", 0.3823, 0.0603, 0.8058], ["O", 0.7225, 0.4814, 0.9309], ["O", 0.3335, 0.5504, 0.7504], ["N", 0.4266, 0.4714, 0.8627], ["N", 0.0607, 0.6207, 0.5605], ["B", 0.9135, 0.6817, 0.8898], ["N", 0.8376, 0.0849, 0.5164], ["Si", 0.7267, 0.2621, 0.589], ["B", 0.54, 0.338, 0.6972], ["B", 0.2662, 0.7483, 0.8992], ["O", 0.1136, 0.9079, 0.8655], ["B", 0.7115, 0.0897, 0.8434], ["Si", 0.6918, 0.0936, 0.5178], ["O", 0.5288, 0.4158, 0.7854], ["Si", 0.7237, 0.8011, 0.6029], ["N", 0.8235, 0.8721, 0.9455], ["O", 0.8633, 0.3652, 0.656], ["N", 0.7723, 0.0591, 0.8061], ["B", 0.0481, 0.4526, 0.9559], ["Si", 0.9193, 0.1028, 0.8005], ["N", 0.9627, 0.4504, 0.5142], ["O", 0.7068, 0.7912, 0.5547], ["N", 0.8894, 0.9068, 0.4733], ["Si", 0.5996, 0.8357, 0.5303], ["N", 0.4843, 0.2659, 0.8296], ["Si", 0.9658, 0.9293, 0.5947], ["Si", 0.7576, 0.7475, 0.9435], ["Si", 0.3742, 0.7477, 0.5756], ["N", 0.397, 0.0128, 0.7305], ["O", 0.0391, 0.4782, 0.6265], ["Si", 0.963, 0.8198, 0.5059], ["B", 0.1314, 0.3581, 0.7253], ["O", 0.6921, 0.8767, 0.7276], ["B", 0.5666, 0.9371, 0.4803], ["O", 0.8458, 0.4006, 0.8626], ["N", 0.0237, 0.2475, 0.5174], ["Si", 0.0867, 0.1183, 0.643], ["O", 0.1824, 0.191, 0.4748], ["Si", 0.4274, 0.35, 0.5046], ["B", 0.8103, 0.4575, 0.6723], ["B", 0.4062, 0.9436, 0.8129], ["N", 0.1222, 0.3145, 0.7647], ["N", 0.3473, 0.6728, 0.8159], ["N", 0.5894, 0.0646, 0.848], ["N", 0.477, 0.416, 0.716], ["N", 0.2479, 0.784, 0.561], ["O", 0.9351, 0.2391, 0.9145], ["N", 0.9167, 0.6775, 0.4983], ["B", 0.7469, 0.7983, 0.7475], ["Si", 0.1176, 0.8212, 0.6648], ["O", 0.4059, 0.0444, 0.8914], ["B", 0.6612, 0.3816, 0.9243], ["N", 0.0539, 0.0949, 0.6881], ["B", 0.0798, 0.1701, 0.4895], ["B", 0.3411, 0.2824, 0.9361], ["O", 0.6903, 0.2933, 0.946], ["O", 0.3292, 0.551, 0.6744], ["Si", 0.2778, 0.9637, 0.8784], ["N", 0.0798, 0.596, 0.4503]]}, "definitions": "The barrier for holes is the channel's valence edge less the insulator's, and that for electrons is the insulator's conduction edge less the channel's. By our own rule, the glass's valence edge passes over one filled level for every 20 anions, which in oxides usually puts it 0.2 to 0.7 eV under the highest, and with nitrogen can put it further. Its conduction edge passes over up to as many empty levels that are spread over fewer than ten atoms.", "notes_on_the_results": {"why_null": "Most of this design's stacks have no gap, so charge can cross their interfaces and pin the line-up. The mean barriers are left null, as are those of each stack with no gap."}, "run_times": ["r²SCAN and HSE06 on the channel's crystal in our DFT code (8 atoms): 279 s on 16 vCPUs (AMD EPYC).", "melt, quench and vibrations of the glass with PET-MAD, 6 runs (138 atoms): 3,521 to 3,657 s each on 4 vCPUs (AMD EPYC).", "r²SCAN relaxation of the glass in our DFT code, with no result, 2 runs: 239 to 408 s each on 16 vCPUs (AMD EPYC, Intel Xeon).", "r²SCAN relaxation of the glass in our DFT code, 4 runs (138 atoms): 131 to 384 s each on 16 vCPUs (AMD EPYC, Intel Xeon).", "levels of the glass in our DFT code, once with HSE06 and twice with dielectric-dependent PBE0, 4 runs (138 atoms): 196 to 480 s each on 16 vCPUs (AMD EPYC, Intel Xeon).", "melt and quench of the insulator on the channel with PET-MAD, 10 runs (290 atoms): 763 to 4,277 s each on 16 vCPUs (AMD EPYC, Intel Xeon).", "r²SCAN relaxation of the stack in our DFT code, 10 runs (290 atoms): 291 to 980 s each on 16 vCPUs (AMD EPYC, Intel Xeon)."]}